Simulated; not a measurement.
{"material": "Sc₃Si₅ on AlN(000-1)", "family": "contacts to nitride semiconductors", "design": {"semiconductor": "AlN", "face": "(000-1)", "contact": "Sc3Si5"}, "name": "Sc₃Si₅ on AlN(000-1)", "semiconductor": "AlN", "semiconductor_face": "(000-1)", "contact": "Sc3Si5", "contact_structure": "AlB₂ type with ordered vacancies", "contact_space_group": "P-62m", "spin": "none, so any magnetic order is left out", "terminating_element": null, "segregated_element": null, "method": "Periodic cells of alternating semiconductor and contact, each with two interfaces and its own orientation of the contact, which takes the strain. The learned potential PET-MAD chose each cell's endings and arrangement. Our DFT code then relaxed all but the semiconductor's middle in r²SCAN (PAW, 480 eV). A barrier joins r²SCAN's Fermi level to the bulk's HSE06 band edges through the electrostatic potential in that middle, with spin–orbit coupling in the valence edge. It is the named face's, and the interface energy is the mean of that face's and the opposite one's. The interface energy is against the bulk semiconductor and the strained contact, whose strain energy is the learned potential's, at the chemical potentials given, which are in the middle of any range that is left free, and against the pure element for any added atoms. That with no reservoir has each cell at the potentials that favour it least, of those that the two crystals allow. A relaxation has settled once its forces are under 0.12 eV/Å and the next step promises under 0.03 eV, or once they are under 0.35 eV/Å and two steps have gained under 0.03 eV.", "check_against_measurements": {"summary": "This method failed its comparison with measurements on such contacts. Against published electron barriers of 13 contacts on GaN and AlN, it was 1.16 eV off (root mean square), though studies of n-type and p-type layers differ by more than that among themselves. Within one study, the difference between two contacts was 1.00 eV off, which is worse than the 0.42 eV of predicting none. AlGaN₂, BN, most compounds and interface energies are unchecked. That comparison came before the search was made to favour stoichiometric faces, and a rerun of most of its cases was still worse than predicting none. The calculated gaps of GaN and AlN are 3.15 and 5.61 eV, against a measured 3.43 (Liu et al., MRS Proceedings) and 6.02 (Physical Review B 82, 075208, 2010). So these values are this method's, and aren't known to be a real contact's.", "properties": {}}, "notes": ["with one cell, the barrier is that of the arrangement found, and another search could give a different one", "on this polar face the barrier is rough, as the potential's slope in the semiconductor's middle is followed in a straight line to the face", "every interface is clean and at 0 K; the search lets the outer 3 to 4 Å of each crystal mix, which for a reactive metal can take up most or all of the contact, as that may be only 11 Å thick", "the search is short and can miss the lowest arrangement, and the barriers have no image lowering or band bending", "the k-mesh is shifted to leave out the zone's centre, so states at a band's very edge aren't sampled; a negative barrier means that the Fermi level lies in the band, and its size is rough", "VASP supplied the band edges' small steps from the k-mesh to the true extrema, and the spin–orbit shift", "in choosing the cells, any more or less N than a stoichiometric face has was priced at whichever end of the semiconductor's range of chemical potentials favours it least", "the search could add or remove outer atoms, so the element that meets the contact needn't be the one that usually ends this face"], "electron_barrier_eV": 1.91, "hole_barrier_eV": 3.7, "hse06_band_gap_eV": 5.61, "interface_energy_J_per_m2": 1.41, "interface_energy_with_no_reservoir_J_per_m2": 1.53, "values_are": "means over the cells", "cells_without_a_result": 0, "barrier_standard_error_eV": 0.27, "barrier_standard_error_is": "from the 0.27 eV by which such a contact's cells usually scatter", "chemical_potentials_against_the_elements_eV": {"Al": -1.63, "N": -1.63, "Sc": -0.86, "Si": -0.51}, "cells": [{"contact_face": "(0001)", "contact_strains_percent": [-1.4, -1.4], "area_angstrom2": 33.4, "formula": "Al36N36Sc12Si19", "electron_barrier_eV": 1.91, "hole_barrier_eV": 3.7, "interface_energy_J_per_m2": 1.41, "rough_electron_barrier_at_the_opposite_face_eV": 2.63, "k_mesh": [6, 6, 1], "largest_force_eV_per_angstrom": 0.111, "relaxation_settled": true, "thickest_mixed_layer_angstrom": 0.0, "contact_atoms": 31, "contact_atoms_over_3.6_angstrom_from_the_semiconductors": 24, "structure_from_the_learned_potential": {"lattice_angstrom": [[6.212, 0.0, 0.0], [3.106, 5.38, 0.0], [-1.858, 0.615, 38.58]], "species": ["Sc", "Sc", "Sc", "Si", "Si", "Si", "Si", "Al", "Al", "Al", "Al", "N", "N", "N", "N", "Al", "Al", "Al", "Al", "N", "N", "N", "N", "Al", "Al", "Al", "Al", "N", "N", "N", "N", "Al", "Al", "Al", "Al", "N", "N", "N", "N", "Al", "Al", "Al", "Al", "N", "N", "N", "N", "Al", "Al", "Al", "Al", "N", "N", "N", "N", "Al", "Al", "Al", "Al", "N", "N", "N", "N", "Al", "Al", "Al", "Al", "N", "N", "N", "N", "Al", "Al", "Al", "Al", "N", "N", "N", "N", "Sc", "Sc", "Sc", "Si", "Si", "Si", "Si", "Si", "Sc", "Sc", "Sc", "Si", "Si", "Si", "Si", "Si", "Sc", "Sc", "Sc", "Si", "Si", "Si", "Si", "Si"], "cartesian_positions_angstrom": [[0.925, 1.181, -14.801], [6.988, 4.562, -14.721], [3.849, 3.189, -14.712], [5.7, 2.542, -12.747], [8.986, 5.138, -12.75], [1.907, 2.694, -12.727], [5.196, 5.072, -12.708], [4.738, 2.678, -10.272], [6.133, 5.365, -10.255], [9.293, 5.358, -10.253], [1.589, 2.691, -10.227], [4.61, 0.88, -9.705], [3.17, 3.568, -9.67], [1.503, 0.907, -9.644], [6.253, 3.594, -9.634], [4.642, 0.893, -7.763], [3.127, 3.582, -7.75], [1.538, 0.901, -7.736], [6.224, 3.59, -7.731], [9.303, 5.377, -7.184], [4.672, 2.681, -7.176], [3.095, 0.005, -7.173], [1.567, 2.694, -7.173], [-0.005, -0.001, -5.268], [7.77, 2.691, -5.263], [6.21, 5.382, -5.262], [4.663, 2.686, -5.264], [4.657, 0.895, -4.684], [6.214, 3.586, -4.688], [1.549, 0.896, -4.688], [3.11, 3.586, -4.687], [4.659, 0.897, -2.781], [6.212, 3.586, -2.781], [1.553, 0.897, -2.781], [3.106, 3.586, -2.781], [0.0, 0.0, -2.193], [7.765, 2.69, -2.193], [6.212, 5.38, -2.193], [4.659, 2.69, -2.193], [0.0, 0.0, -0.294], [7.765, 2.69, -0.294], [6.212, 5.38, -0.294], [4.659, 2.69, -0.294], [4.659, 0.897, 0.294], [6.212, 3.586, 0.294], [1.553, 0.897, 0.294], [3.106, 3.586, 0.294], [4.659, 0.897, 2.193], [6.212, 3.586, 2.193], [1.553, 0.897, 2.193], [3.106, 3.586, 2.193], [0.0, 0.0, 2.781], [7.765, 2.69, 2.781], [6.212, 5.38, 2.781], [4.659, 2.69, 2.781], [0.001, 0.0, 4.671], [7.765, 2.687, 4.666], [6.215, 5.38, 4.666], [4.658, 2.692, 4.666], [4.658, 0.901, 5.285], [6.212, 3.586, 5.284], [1.558, 0.894, 5.285], [3.102, 3.583, 5.285], [4.665, 0.907, 7.163], [3.093, 3.587, 7.163], [1.558, 0.886, 7.163], [6.212, 3.587, 7.16], [6.211, -0.0, 7.764], [6.229, 5.373, 7.798], [4.656, 2.708, 7.798], [7.75, 2.678, 7.798], [6.212, 0.001, 9.628], [3.172, 0.019, 9.663], [1.537, 2.622, 9.663], [4.611, 2.74, 9.663], [1.565, 0.834, 10.306], [4.705, 0.939, 10.307], [3.045, 3.606, 10.308], [6.212, 3.588, 10.493], [8.089, 3.897, 12.144], [4.997, 5.073, 12.149], [5.521, 1.803, 12.15], [1.579, 1.806, 13.985], [3.849, 0.473, 13.986], [3.867, 3.111, 13.987], [6.202, 0.003, 14.078], [6.206, 3.588, 14.144], [5.103, 5.285, 16.016], [5.285, 1.788, 16.016], [8.224, 3.694, 16.017], [3.876, 0.448, 17.961], [6.207, 3.591, 17.967], [1.54, 1.798, 17.965], [6.204, 0.001, 17.969], [3.88, 3.144, 17.962], [5.106, 5.278, 19.922], [5.305, 1.797, 19.912], [8.214, 3.694, 19.923], [3.881, 0.437, 21.864], [6.219, 3.579, 21.86], [1.583, 1.797, 21.952], [6.217, 0.013, 21.866], [3.881, 3.162, 21.868]]}, "structure_relaxed_in_r2scan": {"lattice_angstrom": [[6.212, 0.0, 0.0], [3.106, 5.38, 0.0], [-1.876, 0.658, 38.556]], "species": ["Sc", "Sc", "Sc", "Si", "Si", "Si", "Si", "Al", "Al", "Al", "Al", "N", "N", "N", "N", "Al", "Al", "Al", "Al", "N", "N", "N", "N", "Al", "Al", "Al", "Al", "N", "N", "N", "N", "Al", "Al", "Al", "Al", "N", "N", "N", "N", "Al", "Al", "Al", "Al", "N", "N", "N", "N", "Al", "Al", "Al", "Al", "N", "N", "N", "N", "Al", "Al", "Al", "Al", "N", "N", "N", "N", "Al", "Al", "Al", "Al", "N", "N", "N", "N", "Al", "Al", "Al", "Al", "N", "N", "N", "N", "Sc", "Sc", "Sc", "Si", "Si", "Si", "Si", "Si", "Sc", "Sc", "Sc", "Si", "Si", "Si", "Si", "Si", "Sc", "Sc", "Sc", "Si", "Si", "Si", "Si", "Si"], "cartesian_positions_angstrom": [[0.985, 1.134, -14.798], [6.988, 4.501, -14.703], [3.856, 3.16, -14.694], [5.749, 2.497, -12.735], [8.992, 5.128, -12.742], [1.934, 2.646, -12.71], [5.191, 5.056, -12.693], [4.734, 2.681, -10.296], [6.128, 5.373, -10.273], [9.284, 5.367, -10.27], [1.592, 2.695, -10.238], [4.603, 0.888, -9.7], [3.169, 3.575, -9.671], [1.5, 0.912, -9.641], [6.253, 3.602, -9.641], [4.637, 0.898, -7.781], [3.127, 3.585, -7.768], [1.535, 0.904, -7.751], [6.223, 3.595, -7.751], [9.299, 5.381, -7.176], [4.672, 2.686, -7.169], [3.092, 0.008, -7.164], [1.566, 2.699, -7.166], [-0.007, 0.001, -5.275], [7.769, 2.694, -5.27], [6.208, 5.384, -5.269], [4.662, 2.689, -5.272], [4.656, 0.898, -4.676], [6.214, 3.589, -4.679], [1.547, 0.899, -4.68], [3.11, 3.588, -4.678], [4.659, 0.897, -2.781], [6.212, 3.586, -2.781], [1.553, 0.897, -2.781], [3.106, 3.586, -2.781], [0.0, 0.0, -2.193], [7.765, 2.69, -2.193], [6.212, 5.38, -2.193], [4.659, 2.69, -2.193], [0.0, 0.0, -0.294], [7.765, 2.69, -0.294], [6.212, 5.38, -0.294], [4.659, 2.69, -0.294], [4.659, 0.897, 0.294], [6.212, 3.586, 0.294], [1.553, 0.897, 0.294], [3.106, 3.586, 0.294], [4.659, 0.897, 2.193], [6.212, 3.586, 2.193], [1.553, 0.897, 2.193], [3.106, 3.586, 2.193], [0.0, 0.0, 2.781], [7.765, 2.69, 2.781], [6.212, 5.38, 2.781], [4.659, 2.69, 2.781], [0.0, -0.0, 4.683], [7.764, 2.686, 4.678], [6.215, 5.381, 4.678], [4.656, 2.692, 4.678], [4.659, 0.902, 5.276], [6.212, 3.586, 5.271], [1.558, 0.894, 5.276], [3.101, 3.584, 5.276], [4.667, 0.908, 7.176], [3.092, 3.588, 7.176], [1.559, 0.883, 7.177], [6.212, 3.586, 7.165], [6.212, -0.0, 7.742], [6.232, 5.372, 7.77], [4.656, 2.71, 7.77], [7.75, 2.676, 7.77], [6.212, -0.0, 9.642], [3.174, 0.014, 9.669], [1.533, 2.622, 9.669], [4.612, 2.741, 9.668], [1.57, 0.83, 10.253], [4.707, 0.942, 10.256], [3.042, 3.606, 10.258], [6.212, 3.585, 10.42], [8.112, 3.871, 12.177], [5.003, 5.101, 12.176], [5.49, 1.789, 12.179], [1.564, 1.802, 14.009], [3.864, 0.457, 14.01], [3.862, 3.118, 14.008], [6.206, -0.003, 14.067], [6.201, 3.586, 14.109], [5.091, 5.254, 15.99], [5.319, 1.789, 15.99], [8.202, 3.721, 15.993], [3.875, 0.452, 17.966], [6.205, 3.59, 17.965], [1.546, 1.796, 17.969], [6.205, -0.002, 17.966], [3.874, 3.134, 17.964], [5.092, 5.245, 19.938], [5.339, 1.793, 19.93], [8.196, 3.727, 19.937], [3.88, 0.436, 21.866], [6.217, 3.585, 21.874], [1.576, 1.8, 21.946], [6.218, 0.002, 21.883], [3.878, 3.148, 21.871]]}}], "notes_on_the_results": {"notes": ["the search could add or remove atoms at the chemical potentials given, as if from a reservoir, and the interface energy includes what that gained; had the two crystals been their only source, with pure elements left over, the same cells would give 1.53 J/m², or less if those elements reacted in turn"]}, "run_times": ["structure search with the learned potential PET-MAD (103 atoms): 565 s on 16 vCPUs (AMD EPYC).", "r²SCAN relaxation in our DFT code (103 atoms): 109 s on 16 vCPUs (AMD EPYC).", "r²SCAN single point in our DFT code (103 atoms): 162 s on 16 vCPUs (AMD EPYC)."]}